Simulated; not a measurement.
{"material": "amorphous DyGaO₃ on GaN", "family": "amorphous insulators on GaN and silicon carbide", "design": {"channel": "GaN", "host": "Dy", "guest": "Ga", "share": 0.5, "nitrogen": 0}, "what": "one periodic stack of amorphous DyGaO₃ and GaN(0001), with two interfaces", "formula": "Dy23Ga143H18N120O78", "method": "Quenched from the melt with the learned potential PET-MAD, and partly relaxed in r²SCAN (our DFT code) with the channel's inner planes held. The barriers use this stack's line-up, HSE06 edges for the channel, and dielectric-dependent PBE0 edges for the vibrating glass. The channel is two mirrored halves, whose backs are capped with hydrogen and face each other across a gap.", "check_against_measurements": {"summary": "Barriers for holes were compared with 18 photoemission values from three groups, mostly of simple oxides on GaN. A change of insulator within one group's values was 0.63 eV off, against 1.03 eV for predicting no change, but among the metal oxides alone it was hardly better than predicting no change. Barriers for electrons failed the same check (1.6 eV off, no better than no change), and oxynitrides, the interface's own dipole and the other properties are unchecked.", "properties": {"barrier for holes": {"bar": "missed, with an error in a change of 0.63 eV, where 0.5 was allowed and predicting no change gives 1.03", "least_change_taken_as_resolved": "0.65 eV"}}, "failed": {"barrier for electrons": "an error in a change of 1.63 eV, against a bar of 0.50 and 1.60 for predicting no change"}}, "known_limit": "Against 12 measured cases on GaN and SiC, ten of this method's conduction edges were within about 0.8 eV, as often high as low. MgO's was about 3 eV too low, and that of an oxide of Al and Ti 1.5 eV too high. So a change in the barrier for electrons between insulators was no better than predicting none. Where our DFT code holds a lanthanide's 4f shell in the core, it uses pslibrary's PAW files with an added f projector. That projector was set by agreement with VASP, so a repeat in VASP isn't wholly independent.", "caveats": ["The learned potential treated Dy as Y. DFT has Dy with its 4f shell in the core, so the edges leave out any 4f levels.", "By our own rule, a cell is partly crystallised if its cations' strongest Bragg peak is over half a perfect crystal's. Glassy ones have 0.15 to 0.4 of it, and some lie between.", "The hybrid's gaps of these glasses can miss those of real films by about 2 eV either way. Silica's is 9.9 eV against a measured 8.9 (Afanas'ev and Stesmans, 2000), and MgO's barriers on GaN are 2.3 eV for holes and 0.1 for electrons, against a measured 1.2 and 2.8 (Supardan and colleagues, 2019)."], "against_photoemission": "This very pair wasn't compared. In the check's Ga₂O₃ on GaN, the insulator's conduction edge over the channel's valence edge is 0.38 eV below one group's measured value, and the barrier for holes is within 0.1 eV of one group's measured value. This design may miss by another amount.", "quench_ps": 13.8, "partly_crystallised": false, "strongest_bragg_peak_of_the_cations": 0.231, "barriers_ev": {"electrons": 1.03, "holes": 1.137}, "r2scan_gap_at_one_k_point_ev": 2.425, "largest_force_left_ev_angstrom": 0.099, "structure_from_learned_potential": {"lattice_angstrom": [[9.567, 5.524, 0.0], [-9.567, 5.524, 0.0], [0.0, 0.0, 47.505]], "sites_fractional": [["Ga", 0.0049, 0.5009, 0.5909], ["Ga", 0.1724, 0.8291, 0.5906], ["Ga", 0.004, 0.0037, 0.5893], ["Ga", 0.1701, 0.335, 0.5924], ["Ga", 0.3359, 0.6657, 0.5888], ["Ga", 0.3314, 0.16, 0.5909], ["Ga", 0.5027, 0.4972, 0.589], ["Ga", 0.6724, 0.8351, 0.5906], ["Ga", 0.5068, 0.0012, 0.5928], ["Ga", 0.6685, 0.3326, 0.5898], ["Ga", 0.8357, 0.6652, 0.5911], ["Ga", 0.8378, 0.1695, 0.588], ["N", 0.1691, 0.6641, 0.5758], ["N", 0.3388, 0.9959, 0.5775], ["N", 0.1695, 0.1699, 0.5771], ["N", 0.3364, 0.4979, 0.5771], ["N", 0.5053, 0.8351, 0.5776], ["N", 0.4994, 0.3279, 0.577], ["N", 0.6696, 0.6667, 0.5774], ["N", 0.8357, 0.0002, 0.5761], ["N", 0.6685, 0.1673, 0.577], ["N", 0.8361, 0.4994, 0.5775], ["N", 0.0037, 0.8335, 0.5782], ["N", 0.0063, 0.3355, 0.5767], ["Ga", 0.1666, 0.6663, 0.5355], ["Ga", 0.3344, 0.9991, 0.5364], ["Ga", 0.1673, 0.1678, 0.5361], ["Ga", 0.333, 0.4991, 0.536], ["Ga", 0.5009, 0.8344, 0.5363], ["Ga", 0.4995, 0.3319, 0.5359], ["Ga", 0.6673, 0.6671, 0.536], ["Ga", 0.8334, 0.9997, 0.5354], ["Ga", 0.6661, 0.1662, 0.5359], ["Ga", 0.8341, 0.5, 0.5362], ["Ga", 0.0007, 0.8331, 0.5364], ["Ga", 0.0018, 0.3343, 0.5359], ["N", 0.0, 0.5, 0.5225], ["N", 0.1667, 0.8333, 0.5225], ["N", 0.0, 0.0, 0.5225], ["N", 0.1667, 0.3333, 0.5225], ["N", 0.3333, 0.6667, 0.5225], ["N", 0.3333, 0.1667, 0.5225], ["N", 0.5, 0.5, 0.5225], ["N", 0.6667, 0.8333, 0.5225], ["N", 0.5, 0.0, 0.5225], ["N", 0.6667, 0.3333, 0.5225], ["N", 0.8333, 0.6667, 0.5225], ["N", 0.8333, 0.1667, 0.5225], ["Ga", 0.0, 0.5, 0.4813], ["Ga", 0.1667, 0.8333, 0.4813], ["Ga", 0.0, 0.0, 0.4813], ["Ga", 0.1667, 0.3333, 0.4813], ["Ga", 0.3333, 0.6667, 0.4813], ["Ga", 0.3333, 0.1667, 0.4813], ["Ga", 0.5, 0.5, 0.4813], ["Ga", 0.6667, 0.8333, 0.4813], ["Ga", 0.5, 0.0, 0.4813], ["Ga", 0.6667, 0.3333, 0.4813], ["Ga", 0.8333, 0.6667, 0.4813], ["Ga", 0.8333, 0.1667, 0.4813], ["N", 0.1667, 0.6667, 0.4678], ["N", 0.3333, 1.0, 0.4678], ["N", 0.1667, 0.1667, 0.4678], ["N", 0.3333, 0.5, 0.4678], ["N", 0.5, 0.8333, 0.4678], ["N", 0.5, 0.3333, 0.4678], ["N", 0.6667, 0.6667, 0.4678], ["N", 0.8333, 1.0, 0.4678], ["N", 0.6667, 0.1667, 0.4678], ["N", 0.8333, 0.5, 0.4678], ["N", 0.0, 0.8333, 0.4678], ["N", 1.0, 0.3333, 0.4678], ["Ga", 0.1667, 0.6667, 0.4266], ["Ga", 0.3333, 1.0, 0.4266], ["Ga", 0.1667, 0.1667, 0.4266], ["Ga", 0.3333, 0.5, 0.4266], ["Ga", 0.5, 0.8333, 0.4266], ["Ga", 0.5, 0.3333, 0.4266], ["Ga", 0.6667, 0.6667, 0.4266], ["Ga", 0.8333, 1.0, 0.4266], ["Ga", 0.6667, 0.1667, 0.4266], ["Ga", 0.8333, 0.5, 0.4266], ["Ga", 0.0, 0.8333, 0.4266], ["Ga", 1.0, 0.3333, 0.4266], ["N", 0.0, 0.5, 0.4131], ["N", 0.1667, 0.8333, 0.4131], ["N", 0.0, 0.0, 0.4131], ["N", 0.1667, 0.3333, 0.4131], ["N", 0.3333, 0.6667, 0.4131], ["N", 0.3333, 0.1667, 0.4131], ["N", 0.5, 0.5, 0.4131], ["N", 0.6667, 0.8333, 0.4131], ["N", 0.5, 0.0, 0.4131], ["N", 0.6667, 0.3333, 0.4131], ["N", 0.8333, 0.6667, 0.4131], ["N", 0.8333, 0.1667, 0.4131], ["Ga", 0.0, 0.5, 0.3719], ["Ga", 0.1667, 0.8333, 0.3719], ["Ga", 0.0, 0.0, 0.3719], ["Ga", 0.1667, 0.3333, 0.3719], ["Ga", 0.3333, 0.6667, 0.3719], ["Ga", 0.3333, 0.1667, 0.3719], ["Ga", 0.5, 0.5, 0.3719], ["Ga", 0.6667, 0.8333, 0.3719], ["Ga", 0.5, 0.0, 0.3719], ["Ga", 0.6667, 0.3333, 0.3719], ["Ga", 0.8333, 0.6667, 0.3719], ["Ga", 0.8333, 0.1667, 0.3719], ["N", 0.1667, 0.6667, 0.3585], ["N", 0.3333, 1.0, 0.3585], ["N", 0.1667, 0.1667, 0.3585], ["N", 0.3333, 0.5, 0.3585], ["N", 0.5, 0.8333, 0.3585], ["N", 0.5, 0.3333, 0.3585], ["N", 0.6667, 0.6667, 0.3585], ["N", 0.8333, 1.0, 0.3585], ["N", 0.6667, 0.1667, 0.3585], ["N", 0.8333, 0.5, 0.3585], ["N", 0.0, 0.8333, 0.3585], ["N", 1.0, 0.3333, 0.3585], ["H", 0.3333, 1.0, 0.337], ["H", 0.1667, 0.1667, 0.337], ["H", 0.3333, 0.5, 0.337], ["H", 0.5, 0.8333, 0.337], ["H", 0.6667, 0.6667, 0.337], ["H", 0.6667, 0.1667, 0.337], ["H", 0.8333, 0.5, 0.337], ["H", 0.0, 0.8333, 0.337], ["H", 1.0, 0.3333, 0.337], ["Ga", 0.9981, 0.4991, 0.0009], ["Ga", 0.1658, 0.8349, 0.0011], ["Ga", 0.9978, 0.0006, 0.9997], ["Ga", 0.1639, 0.3374, 0.0012], ["Ga", 0.3351, 0.6701, 0.9986], ["Ga", 0.3234, 0.1657, 0.999], ["Ga", 0.5006, 0.5055, 0.9977], ["Ga", 0.6681, 0.8377, 0.9998], ["Ga", 0.4943, 0.0008, 0.0028], ["Ga", 0.6623, 0.3327, 0.0018], ["Ga", 0.8326, 0.6694, 0.9999], ["Ga", 0.8334, 0.1679, 0.0006], ["N", 0.1665, 0.6663, 0.0133], ["N", 0.3295, 0.0049, 0.0147], ["N", 0.161, 0.1677, 0.0137], ["N", 0.3348, 0.5033, 0.0129], ["N", 0.5, 0.835, 0.0135], ["N", 0.495, 0.3341, 0.0119], ["N", 0.6661, 0.6691, 0.013], ["N", 0.8335, 0.0024, 0.0136], ["N", 0.6666, 0.1686, 0.0139], ["N", 0.83, 0.5004, 0.0134], ["N", 0.9975, 0.835, 0.0136], ["N", 0.9957, 0.3333, 0.0145], ["Ga", 0.1673, 0.6666, 0.0545], ["Ga", 0.3325, 0.0011, 0.0552], ["Ga", 0.1659, 0.1665, 0.0546], ["Ga", 0.3342, 0.501, 0.0541], ["Ga", 0.5, 0.8327, 0.0546], ["Ga", 0.4986, 0.3335, 0.054], ["Ga", 0.6665, 0.6667, 0.0542], ["Ga", 0.8336, 0.0002, 0.0547], ["Ga", 0.6673, 0.1671, 0.0551], ["Ga", 0.8333, 0.5005, 0.0548], ["Ga", 0.9996, 0.8337, 0.0546], ["Ga", 0.9994, 0.3331, 0.0551], ["N", 0.0, 0.5, 0.0681], ["N", 0.1667, 0.8333, 0.0681], ["N", 0.0, 0.0, 0.0681], ["N", 0.1667, 0.3333, 0.0681], ["N", 0.3333, 0.6667, 0.0681], ["N", 0.3333, 0.1667, 0.0681], ["N", 0.5, 0.5, 0.0681], ["N", 0.6667, 0.8333, 0.0681], ["N", 0.5, 0.0, 0.0681], ["N", 0.6667, 0.3333, 0.0681], ["N", 0.8333, 0.6667, 0.0681], ["N", 0.8333, 0.1667, 0.0681], ["Ga", 0.0, 0.5, 0.1093], ["Ga", 0.1667, 0.8333, 0.1093], ["Ga", 0.0, 0.0, 0.1093], ["Ga", 0.1667, 0.3333, 0.1093], ["Ga", 0.3333, 0.6667, 0.1093], ["Ga", 0.3333, 0.1667, 0.1093], ["Ga", 0.5, 0.5, 0.1093], ["Ga", 0.6667, 0.8333, 0.1093], ["Ga", 0.5, 0.0, 0.1093], ["Ga", 0.6667, 0.3333, 0.1093], ["Ga", 0.8333, 0.6667, 0.1093], ["Ga", 0.8333, 0.1667, 0.1093], ["N", 0.1667, 0.6667, 0.1228], ["N", 0.3333, 1.0, 0.1228], ["N", 0.1667, 0.1667, 0.1228], ["N", 0.3333, 0.5, 0.1228], ["N", 0.5, 0.8333, 0.1228], ["N", 0.5, 0.3333, 0.1228], ["N", 0.6667, 0.6667, 0.1228], ["N", 0.8333, 1.0, 0.1228], ["N", 0.6667, 0.1667, 0.1228], ["N", 0.8333, 0.5, 0.1228], ["N", 0.0, 0.8333, 0.1228], ["N", 1.0, 0.3333, 0.1228], ["Ga", 0.1667, 0.6667, 0.164], ["Ga", 0.3333, 1.0, 0.164], ["Ga", 0.1667, 0.1667, 0.164], ["Ga", 0.3333, 0.5, 0.164], ["Ga", 0.5, 0.8333, 0.164], ["Ga", 0.5, 0.3333, 0.164], ["Ga", 0.6667, 0.6667, 0.164], ["Ga", 0.8333, 1.0, 0.164], ["Ga", 0.6667, 0.1667, 0.164], ["Ga", 0.8333, 0.5, 0.164], ["Ga", 0.0, 0.8333, 0.164], ["Ga", 1.0, 0.3333, 0.164], ["N", 0.0, 0.5, 0.1775], ["N", 0.1667, 0.8333, 0.1775], ["N", 0.0, 0.0, 0.1775], ["N", 0.1667, 0.3333, 0.1775], ["N", 0.3333, 0.6667, 0.1775], ["N", 0.3333, 0.1667, 0.1775], ["N", 0.5, 0.5, 0.1775], ["N", 0.6667, 0.8333, 0.1775], ["N", 0.5, 0.0, 0.1775], ["N", 0.6667, 0.3333, 0.1775], ["N", 0.8333, 0.6667, 0.1775], ["N", 0.8333, 0.1667, 0.1775], ["Ga", 0.0, 0.5, 0.2187], ["Ga", 0.1667, 0.8333, 0.2187], ["Ga", 0.0, 0.0, 0.2187], ["Ga", 0.1667, 0.3333, 0.2187], ["Ga", 0.3333, 0.6667, 0.2187], ["Ga", 0.3333, 0.1667, 0.2187], ["Ga", 0.5, 0.5, 0.2187], ["Ga", 0.6667, 0.8333, 0.2187], ["Ga", 0.5, 0.0, 0.2187], ["Ga", 0.6667, 0.3333, 0.2187], ["Ga", 0.8333, 0.6667, 0.2187], ["Ga", 0.8333, 0.1667, 0.2187], ["N", 0.1667, 0.6667, 0.2322], ["N", 0.3333, 1.0, 0.2322], ["N", 0.1667, 0.1667, 0.2322], ["N", 0.3333, 0.5, 0.2322], ["N", 0.5, 0.8333, 0.2322], ["N", 0.5, 0.3333, 0.2322], ["N", 0.6667, 0.6667, 0.2322], ["N", 0.8333, 1.0, 0.2322], ["N", 0.6667, 0.1667, 0.2322], ["N", 0.8333, 0.5, 0.2322], ["N", 0.0, 0.8333, 0.2322], ["N", 1.0, 0.3333, 0.2322], ["H", 0.3333, 1.0, 0.2536], ["H", 0.1667, 0.1667, 0.2536], ["H", 0.3333, 0.5, 0.2536], ["H", 0.5, 0.8333, 0.2536], ["H", 0.6667, 0.6667, 0.2536], ["H", 0.6667, 0.1667, 0.2536], ["H", 0.8333, 0.5, 0.2536], ["H", 0.0, 0.8333, 0.2536], ["H", 1.0, 0.3333, 0.2536], ["Dy", 0.0244, 0.8337, 0.9329], ["Dy", 0.9978, 0.5918, 0.88], ["O", 0.6473, 0.059, 0.7808], ["O", 0.7931, 0.923, 0.8312], ["O", 0.7889, 0.4814, 0.8565], ["O", 0.8871, 0.0888, 0.6787], ["O", 0.6273, 0.2822, 0.814], ["Ga", 0.3738, 0.6219, 0.8125], ["O", 0.4898, 0.0231, 0.9648], ["O", 0.8004, 0.9261, 0.7622], ["Dy", 0.0558, 0.85, 0.724], ["Ga", 0.839, 0.0094, 0.9411], ["O", 0.2925, 0.3639, 0.9167], ["O", 0.9936, 0.0055, 0.9594], ["O", 0.5876, 0.9536, 0.7063], ["O", 0.1975, 0.7764, 0.7263], ["O", 0.3385, 0.77, 0.8133], ["O", 0.3481, 0.6818, 0.9596], ["O", 0.1462, 0.784, 0.6284], ["Ga", 0.0165, 0.2544, 0.8855], ["O", 0.317, 0.7923, 0.6732], ["Dy", 0.1434, 0.2259, 0.8162], ["O", 0.2249, 0.9805, 0.9109], ["O", 0.4233, 0.622, 0.8497], ["O", 0.3331, 0.094, 0.7308], ["O", 0.1058, 0.6849, 0.9189], ["Ga", 0.7687, 0.495, 0.8183], ["O", 0.2073, 0.2272, 0.7715], ["O", 0.5185, 0.5216, 0.9587], ["Ga", 0.1833, 0.6556, 0.6475], ["Dy", 0.1639, 0.5232, 0.934], ["O", 0.2834, 0.1024, 0.6268], ["O", 0.3412, 0.2964, 0.677], ["O", 0.9321, 0.1733, 0.7987], ["O", 0.5819, 0.9595, 0.8586], ["O", 0.8059, 0.4886, 0.911], ["Dy", 0.3665, 0.4138, 0.871], ["O", 0.5904, 0.0939, 0.9134], ["O", 0.9976, 0.1477, 0.9177], ["O", 0.41, 0.4205, 0.7306], ["Ga", 0.1549, 0.2151, 0.9417], ["O", 0.8849, 0.4972, 0.7921], ["O", 0.0235, 0.4981, 0.6292], ["O", 0.8231, 0.6519, 0.6305], ["O", 0.8496, 0.1741, 0.6265], ["Ga", 0.443, 0.1925, 0.8279], ["O", 0.6634, 0.3365, 0.6298], ["O", 0.4326, 0.5864, 0.6716], ["Dy", 0.3756, 0.9482, 0.7039], ["O", 0.0993, 0.913, 0.7696], ["O", 0.1841, 0.9655, 0.6829], ["O", 0.5411, 0.014, 0.632], ["Ga", 0.6215, 0.1804, 0.6519], ["O", 0.494, 0.3168, 0.8883], ["O", 0.1786, 0.8549, 0.9637], ["Ga", 0.582, 0.1857, 0.7781], ["O", 0.1405, 0.3449, 0.9633], ["Ga", 0.3056, 0.1272, 0.6635], ["Dy", 0.5022, 0.8043, 0.6566], ["Dy", 0.3723, 0.7927, 0.8607], ["O", 0.766, 0.2481, 0.6779], ["O", 0.9025, 0.794, 0.6888], ["Dy", 0.2188, 0.8735, 0.8099], ["O", 0.8486, 0.2069, 0.7349], ["O", 0.4688, 0.6467, 0.7793], ["O", 0.8398, 0.1766, 0.87], ["Dy", 0.8925, 0.8657, 0.7984], ["Ga", 0.4605, 0.5704, 0.7083], ["O", 0.8772, 0.6255, 0.7323], ["Ga", 0.6711, 0.4981, 0.6455], ["Ga", 0.6702, 0.4624, 0.8853], ["O", 0.3708, 0.3043, 0.8321], ["O", 0.9434, 0.8112, 0.8858], ["Ga", 0.7631, 0.645, 0.7066], ["O", 0.6891, 0.8523, 0.961], ["O", 0.5087, 0.4792, 0.6281], ["Dy", 0.153, 0.9786, 0.8687], ["Dy", 0.336, 0.8845, 0.9322], ["O", 0.389, 0.0946, 0.7892], ["Ga", 0.7636, 0.1121, 0.7021], ["Dy", 0.2691, 0.4508, 0.7603], ["Dy", 0.5774, 0.8122, 0.7494], ["O", 0.3715, 0.6554, 0.7261], ["O", 0.3529, 0.022, 0.8447], ["Dy", 0.4642, 0.3349, 0.9342], ["O", 0.9841, 0.9982, 0.6282], ["O", 0.8069, 0.1452, 0.9606], ["Dy", 0.7519, 0.7718, 0.8642], ["O", 0.979, 0.4786, 0.962], ["O", 0.729, 0.9134, 0.9075], ["Ga", 0.8357, 0.498, 0.9484], ["O", 0.1157, 0.5334, 0.6806], ["O", 0.6664, 0.3281, 0.9601], ["O", 0.0891, 0.9857, 0.8232], ["O", 0.2957, 0.1888, 0.9605], ["Ga", 0.8336, 0.1068, 0.7663], ["O", 0.6555, 0.4881, 0.6843], ["O", 0.4788, 0.1484, 0.6777], ["Ga", 0.6528, 0.1542, 0.9486], ["Dy", 0.883, 0.4435, 0.7499], ["Ga", 0.3504, 0.4228, 0.6507], ["Dy", 0.0167, 0.8471, 0.6504], ["Ga", 0.1923, 0.6153, 0.7146], ["O", 0.1496, 0.769, 0.8539], ["Dy", 0.9889, 0.3311, 0.6584], ["O", 0.3375, 0.6683, 0.6272], ["O", 0.6395, 0.2982, 0.7475], ["O", 0.7738, 0.6667, 0.8217], ["Ga", 0.6854, 0.0404, 0.8901], ["Ga", 0.2536, 0.0966, 0.7643], ["O", 0.0765, 0.4424, 0.8912], ["Dy", 0.745, 0.0863, 0.8276], ["O", 0.6043, 0.5931, 0.8925], ["O", 0.8502, 0.6616, 0.961], ["O", 0.6402, 0.699, 0.7196], ["O", 0.1411, 0.2308, 0.8638], ["Dy", 0.4979, 0.3023, 0.7134], ["O", 0.2244, 0.4461, 0.8055], ["O", 0.0981, 0.4808, 0.742], ["O", 0.1815, 0.3481, 0.6322], ["Dy", 0.5394, 0.7017, 0.931], ["O", 0.6882, 0.8552, 0.6301], ["O", 0.3917, 0.7446, 0.9059], ["Ga", 0.8414, 0.0177, 0.6429]]}, "structure_after_r2scan": {"lattice_angstrom": [[9.567, 5.524, 0.0], [-9.567, 5.524, 0.0], [0.0, 0.0, 47.505]], "sites_fractional": [["Ga", 0.0033, 0.4989, 0.5907], ["Ga", 0.1708, 0.8276, 0.5909], ["Ga", 0.0029, 0.0025, 0.5894], ["Ga", 0.1687, 0.3334, 0.5921], ["Ga", 0.3348, 0.6647, 0.5888], ["Ga", 0.33, 0.158, 0.5911], ["Ga", 0.5015, 0.4955, 0.589], ["Ga", 0.6708, 0.8334, 0.5906], ["Ga", 0.5057, 0.9993, 0.5929], ["Ga", 0.667, 0.3305, 0.5899], ["Ga", 0.8343, 0.6635, 0.5912], ["Ga", 0.8366, 0.1681, 0.5881], ["N", 0.1679, 0.663, 0.5759], ["N", 0.3376, 0.9943, 0.5777], ["N", 0.1686, 0.1684, 0.5771], ["N", 0.3356, 0.497, 0.5771], ["N", 0.5044, 0.8339, 0.5775], ["N", 0.4983, 0.3262, 0.577], ["N", 0.6686, 0.6653, 0.5774], ["N", 0.8346, 0.9988, 0.5761], ["N", 0.6674, 0.1656, 0.577], ["N", 0.8345, 0.4978, 0.5775], ["N", 0.0025, 0.8321, 0.5782], ["N", 0.0051, 0.3339, 0.5766], ["Ga", 0.1665, 0.6663, 0.5356], ["Ga", 0.3343, 0.999, 0.5366], ["Ga", 0.1672, 0.1677, 0.5362], ["Ga", 0.3329, 0.499, 0.536], ["Ga", 0.5009, 0.8344, 0.5363], ["Ga", 0.4993, 0.3316, 0.536], ["Ga", 0.6672, 0.667, 0.5361], ["Ga", 0.8333, 0.9996, 0.5355], ["Ga", 0.6658, 0.1661, 0.536], ["Ga", 0.8338, 0.4999, 0.5362], ["Ga", 0.0005, 0.833, 0.5365], ["Ga", 0.0017, 0.3342, 0.5359], ["N", 0.0, 0.5, 0.5225], ["N", 0.1667, 0.8333, 0.5225], ["N", 0.0, 0.0, 0.5225], ["N", 0.1667, 0.3333, 0.5225], ["N", 0.3333, 0.6667, 0.5225], ["N", 0.3333, 0.1667, 0.5225], ["N", 0.5, 0.5, 0.5225], ["N", 0.6667, 0.8333, 0.5225], ["N", 0.5, 0.0, 0.5225], ["N", 0.6667, 0.3333, 0.5225], ["N", 0.8333, 0.6667, 0.5225], ["N", 0.8333, 0.1667, 0.5225], ["Ga", 0.0, 0.5, 0.4813], ["Ga", 0.1667, 0.8333, 0.4813], ["Ga", 0.0, 0.0, 0.4813], ["Ga", 0.1667, 0.3333, 0.4813], ["Ga", 0.3333, 0.6667, 0.4813], ["Ga", 0.3333, 0.1667, 0.4813], ["Ga", 0.5, 0.5, 0.4813], ["Ga", 0.6667, 0.8333, 0.4813], ["Ga", 0.5, 0.0, 0.4813], ["Ga", 0.6667, 0.3333, 0.4813], ["Ga", 0.8333, 0.6667, 0.4813], ["Ga", 0.8333, 0.1667, 0.4813], ["N", 0.1667, 0.6667, 0.4678], ["N", 0.3333, 1.0, 0.4678], ["N", 0.1667, 0.1667, 0.4678], ["N", 0.3333, 0.5, 0.4678], ["N", 0.5, 0.8333, 0.4678], ["N", 0.5, 0.3333, 0.4678], ["N", 0.6667, 0.6667, 0.4678], ["N", 0.8333, 1.0, 0.4678], ["N", 0.6667, 0.1667, 0.4678], ["N", 0.8333, 0.5, 0.4678], ["N", 0.0, 0.8333, 0.4678], ["N", 1.0, 0.3333, 0.4678], ["Ga", 0.1667, 0.6667, 0.4266], ["Ga", 0.3333, 1.0, 0.4266], ["Ga", 0.1667, 0.1667, 0.4266], ["Ga", 0.3333, 0.5, 0.4266], ["Ga", 0.5, 0.8333, 0.4266], ["Ga", 0.5, 0.3333, 0.4266], ["Ga", 0.6667, 0.6667, 0.4266], ["Ga", 0.8333, 1.0, 0.4266], ["Ga", 0.6667, 0.1667, 0.4266], ["Ga", 0.8333, 0.5, 0.4266], ["Ga", 0.0, 0.8333, 0.4266], ["Ga", 1.0, 0.3333, 0.4266], ["N", 0.0, 0.5, 0.4131], ["N", 0.1667, 0.8333, 0.4131], ["N", 0.0, 0.0, 0.4131], ["N", 0.1667, 0.3333, 0.4131], ["N", 0.3333, 0.6667, 0.4131], ["N", 0.3333, 0.1667, 0.4131], ["N", 0.5, 0.5, 0.4131], ["N", 0.6667, 0.8333, 0.4131], ["N", 0.5, 0.0, 0.4131], ["N", 0.6667, 0.3333, 0.4131], ["N", 0.8333, 0.6667, 0.4131], ["N", 0.8333, 0.1667, 0.4131], ["Ga", 0.0, 0.5, 0.3719], ["Ga", 0.1667, 0.8333, 0.3719], ["Ga", 0.0, 0.0, 0.3719], ["Ga", 0.1667, 0.3333, 0.3719], ["Ga", 0.3333, 0.6667, 0.3719], ["Ga", 0.3333, 0.1667, 0.3719], ["Ga", 0.5, 0.5, 0.3719], ["Ga", 0.6667, 0.8333, 0.3719], ["Ga", 0.5, 0.0, 0.3719], ["Ga", 0.6667, 0.3333, 0.3719], ["Ga", 0.8333, 0.6667, 0.3719], ["Ga", 0.8333, 0.1667, 0.3719], ["N", 0.1667, 0.6667, 0.3585], ["N", 0.3333, 1.0, 0.3585], ["N", 0.1667, 0.1667, 0.3585], ["N", 0.3333, 0.5, 0.3585], ["N", 0.5, 0.8333, 0.3585], ["N", 0.5, 0.3333, 0.3585], ["N", 0.6667, 0.6667, 0.3585], ["N", 0.8333, 1.0, 0.3585], ["N", 0.6667, 0.1667, 0.3585], ["N", 0.8333, 0.5, 0.3585], ["N", 0.0, 0.8333, 0.3585], ["N", 1.0, 0.3333, 0.3585], ["H", 0.3333, 1.0, 0.337], ["H", 0.1667, 0.1667, 0.337], ["H", 0.3333, 0.5, 0.337], ["H", 0.5, 0.8333, 0.337], ["H", 0.6667, 0.6667, 0.337], ["H", 0.6667, 0.1667, 0.337], ["H", 0.8333, 0.5, 0.337], ["H", 0.0, 0.8333, 0.337], ["H", 1.0, 0.3333, 0.337], ["Ga", 0.9991, 0.4999, 0.0006], ["Ga", 0.1671, 0.836, 0.0012], ["Ga", 0.9983, 0.0018, 0.9998], ["Ga", 0.1646, 0.3388, 0.0014], ["Ga", 0.336, 0.6716, 0.9984], ["Ga", 0.3232, 0.1663, 0.9993], ["Ga", 0.5016, 0.5072, 0.9977], ["Ga", 0.6682, 0.8381, 0.0], ["Ga", 0.4948, 0.0021, 0.0028], ["Ga", 0.6632, 0.3338, 0.0015], ["Ga", 0.8334, 0.6702, 0.9994], ["Ga", 0.8334, 0.1686, 0.0007], ["N", 0.1669, 0.667, 0.0132], ["N", 0.3301, 0.006, 0.0148], ["N", 0.1613, 0.1688, 0.0139], ["N", 0.3358, 0.5048, 0.013], ["N", 0.5005, 0.8366, 0.0136], ["N", 0.4957, 0.335, 0.0119], ["N", 0.6674, 0.6698, 0.013], ["N", 0.8342, 0.0034, 0.0138], ["N", 0.667, 0.1699, 0.014], ["N", 0.8309, 0.5014, 0.0132], ["N", 0.9983, 0.8359, 0.0134], ["N", 0.996, 0.3342, 0.0146], ["Ga", 0.1673, 0.6666, 0.0543], ["Ga", 0.3325, 0.0012, 0.0552], ["Ga", 0.1657, 0.1666, 0.0547], ["Ga", 0.3344, 0.5013, 0.0541], ["Ga", 0.4999, 0.8329, 0.0546], ["Ga", 0.4986, 0.3336, 0.0539], ["Ga", 0.6667, 0.6668, 0.0541], ["Ga", 0.8337, 0.0003, 0.0547], ["Ga", 0.6673, 0.1673, 0.055], ["Ga", 0.8334, 0.5007, 0.0546], ["Ga", 0.9995, 0.8337, 0.0545], ["Ga", 0.9993, 0.3333, 0.0551], ["N", 0.0, 0.5, 0.0681], ["N", 0.1667, 0.8333, 0.0681], ["N", 0.0, 0.0, 0.0681], ["N", 0.1667, 0.3333, 0.0681], ["N", 0.3333, 0.6667, 0.0681], ["N", 0.3333, 0.1667, 0.0681], ["N", 0.5, 0.5, 0.0681], ["N", 0.6667, 0.8333, 0.0681], ["N", 0.5, 0.0, 0.0681], ["N", 0.6667, 0.3333, 0.0681], ["N", 0.8333, 0.6667, 0.0681], ["N", 0.8333, 0.1667, 0.0681], ["Ga", 0.0, 0.5, 0.1093], ["Ga", 0.1667, 0.8333, 0.1093], ["Ga", 0.0, 0.0, 0.1093], ["Ga", 0.1667, 0.3333, 0.1093], ["Ga", 0.3333, 0.6667, 0.1093], ["Ga", 0.3333, 0.1667, 0.1093], ["Ga", 0.5, 0.5, 0.1093], ["Ga", 0.6667, 0.8333, 0.1093], ["Ga", 0.5, 0.0, 0.1093], ["Ga", 0.6667, 0.3333, 0.1093], ["Ga", 0.8333, 0.6667, 0.1093], ["Ga", 0.8333, 0.1667, 0.1093], ["N", 0.1667, 0.6667, 0.1228], ["N", 0.3333, 1.0, 0.1228], ["N", 0.1667, 0.1667, 0.1228], ["N", 0.3333, 0.5, 0.1228], ["N", 0.5, 0.8333, 0.1228], ["N", 0.5, 0.3333, 0.1228], ["N", 0.6667, 0.6667, 0.1228], ["N", 0.8333, 1.0, 0.1228], ["N", 0.6667, 0.1667, 0.1228], ["N", 0.8333, 0.5, 0.1228], ["N", 0.0, 0.8333, 0.1228], ["N", 1.0, 0.3333, 0.1228], ["Ga", 0.1667, 0.6667, 0.164], ["Ga", 0.3333, 1.0, 0.164], ["Ga", 0.1667, 0.1667, 0.164], ["Ga", 0.3333, 0.5, 0.164], ["Ga", 0.5, 0.8333, 0.164], ["Ga", 0.5, 0.3333, 0.164], ["Ga", 0.6667, 0.6667, 0.164], ["Ga", 0.8333, 1.0, 0.164], ["Ga", 0.6667, 0.1667, 0.164], ["Ga", 0.8333, 0.5, 0.164], ["Ga", 0.0, 0.8333, 0.164], ["Ga", 1.0, 0.3333, 0.164], ["N", 0.0, 0.5, 0.1775], ["N", 0.1667, 0.8333, 0.1775], ["N", 0.0, 0.0, 0.1775], ["N", 0.1667, 0.3333, 0.1775], ["N", 0.3333, 0.6667, 0.1775], ["N", 0.3333, 0.1667, 0.1775], ["N", 0.5, 0.5, 0.1775], ["N", 0.6667, 0.8333, 0.1775], ["N", 0.5, 0.0, 0.1775], ["N", 0.6667, 0.3333, 0.1775], ["N", 0.8333, 0.6667, 0.1775], ["N", 0.8333, 0.1667, 0.1775], ["Ga", 0.0, 0.5, 0.2187], ["Ga", 0.1667, 0.8333, 0.2187], ["Ga", 0.0, 0.0, 0.2187], ["Ga", 0.1667, 0.3333, 0.2187], ["Ga", 0.3333, 0.6667, 0.2187], ["Ga", 0.3333, 0.1667, 0.2187], ["Ga", 0.5, 0.5, 0.2187], ["Ga", 0.6667, 0.8333, 0.2187], ["Ga", 0.5, 0.0, 0.2187], ["Ga", 0.6667, 0.3333, 0.2187], ["Ga", 0.8333, 0.6667, 0.2187], ["Ga", 0.8333, 0.1667, 0.2187], ["N", 0.1667, 0.6667, 0.2322], ["N", 0.3333, 1.0, 0.2322], ["N", 0.1667, 0.1667, 0.2322], ["N", 0.3333, 0.5, 0.2322], ["N", 0.5, 0.8333, 0.2322], ["N", 0.5, 0.3333, 0.2322], ["N", 0.6667, 0.6667, 0.2322], ["N", 0.8333, 1.0, 0.2322], ["N", 0.6667, 0.1667, 0.2322], ["N", 0.8333, 0.5, 0.2322], ["N", 0.0, 0.8333, 0.2322], ["N", 1.0, 0.3333, 0.2322], ["H", 0.3333, 1.0, 0.2536], ["H", 0.1667, 0.1667, 0.2536], ["H", 0.3333, 0.5, 0.2536], ["H", 0.5, 0.8333, 0.2536], ["H", 0.6667, 0.6667, 0.2536], ["H", 0.6667, 0.1667, 0.2536], ["H", 0.8333, 0.5, 0.2536], ["H", 0.0, 0.8333, 0.2536], ["H", 1.0, 0.3333, 0.2536], ["Dy", 0.0303, 0.8381, 0.9333], ["Dy", 0.0006, 0.6013, 0.8804], ["O", 0.6604, 0.0814, 0.785], ["O", 0.7916, 0.9076, 0.8339], ["O", 0.7856, 0.5225, 0.8563], ["O", 0.8822, 0.0822, 0.6788], ["O", 0.6238, 0.303, 0.8147], ["Ga", 0.3627, 0.6168, 0.8114], ["O", 0.4898, 0.0265, 0.9649], ["O", 0.7892, 0.9213, 0.761], ["Dy", 0.0568, 0.8483, 0.7241], ["Ga", 0.8387, 0.0104, 0.9418], ["O", 0.2927, 0.3659, 0.9175], ["O", 0.9944, 0.0072, 0.9597], ["O", 0.5842, 0.9466, 0.7066], ["O", 0.1973, 0.7731, 0.7265], ["O", 0.3386, 0.7713, 0.813], ["O", 0.3502, 0.6858, 0.9596], ["O", 0.1418, 0.7808, 0.6286], ["Ga", 0.0145, 0.2582, 0.8859], ["O", 0.3126, 0.7875, 0.6734], ["Dy", 0.1487, 0.2304, 0.8169], ["O", 0.2309, 0.9828, 0.9114], ["O", 0.4098, 0.6122, 0.8488], ["O", 0.3328, 0.091, 0.7306], ["O", 0.1077, 0.6875, 0.9192], ["Ga", 0.7737, 0.4991, 0.8161], ["O", 0.2128, 0.2299, 0.7723], ["O", 0.5211, 0.5233, 0.9588], ["Ga", 0.1791, 0.6525, 0.6474], ["Dy", 0.169, 0.5268, 0.9336], ["O", 0.2787, 0.0992, 0.6268], ["O", 0.338, 0.2912, 0.6768], ["O", 0.9311, 0.1337, 0.7988], ["O", 0.5788, 0.9549, 0.8591], ["O", 0.8074, 0.4819, 0.9104], ["Dy", 0.364, 0.4157, 0.8721], ["O", 0.5891, 0.0894, 0.9135], ["O", 0.997, 0.1522, 0.9183], ["O", 0.4049, 0.4111, 0.73], ["Ga", 0.1537, 0.2179, 0.942], ["O", 0.8823, 0.4708, 0.7922], ["O", 0.0203, 0.4936, 0.6289], ["O", 0.8207, 0.6495, 0.6306], ["O", 0.8466, 0.1715, 0.6265], ["Ga", 0.4417, 0.1995, 0.8284], ["O", 0.6612, 0.3322, 0.6298], ["O", 0.4266, 0.5791, 0.6706], ["Dy", 0.3747, 0.9442, 0.7041], ["O", 0.1026, 0.9184, 0.7696], ["O", 0.1813, 0.9605, 0.683], ["O", 0.5381, 0.0097, 0.6321], ["Ga", 0.6193, 0.1763, 0.6519], ["O", 0.4913, 0.3153, 0.8894], ["O", 0.1831, 0.8565, 0.9638], ["Ga", 0.5899, 0.2009, 0.7801], ["O", 0.1433, 0.3497, 0.9637], ["Ga", 0.3028, 0.1217, 0.6636], ["Dy", 0.4984, 0.7984, 0.657], ["Dy", 0.3715, 0.7858, 0.8608], ["O", 0.7625, 0.2425, 0.6782], ["O", 0.9009, 0.7899, 0.6891], ["Dy", 0.2252, 0.882, 0.8102], ["O", 0.8426, 0.2019, 0.7352], ["O", 0.4589, 0.6388, 0.7784], ["O", 0.8376, 0.1746, 0.8703], ["Dy", 0.9061, 0.8907, 0.7972], ["Ga", 0.454, 0.5571, 0.7069], ["O", 0.8802, 0.6227, 0.7322], ["Ga", 0.6694, 0.4939, 0.6454], ["Ga", 0.6665, 0.4592, 0.8868], ["O", 0.3704, 0.3112, 0.8332], ["O", 0.9543, 0.8028, 0.886], ["Ga", 0.7638, 0.6379, 0.7064], ["O", 0.6897, 0.8511, 0.9617], ["O", 0.5071, 0.4748, 0.6279], ["Dy", 0.1595, 0.9786, 0.8691], ["Dy", 0.3398, 0.8842, 0.9322], ["O", 0.394, 0.1022, 0.7898], ["Ga", 0.7604, 0.1062, 0.7022], ["Dy", 0.265, 0.4463, 0.7593], ["Dy", 0.573, 0.7967, 0.7474], ["O", 0.3675, 0.6459, 0.7244], ["O", 0.3576, 0.0288, 0.8449], ["Dy", 0.4624, 0.3347, 0.9353], ["O", 0.9803, 0.9957, 0.6283], ["O", 0.8056, 0.1455, 0.961], ["Dy", 0.7682, 0.7404, 0.8601], ["O", 0.9828, 0.4814, 0.9617], ["O", 0.7288, 0.915, 0.9095], ["Ga", 0.8385, 0.4985, 0.9479], ["O", 0.108, 0.5302, 0.6802], ["O", 0.668, 0.3295, 0.96], ["O", 0.0986, 0.9948, 0.824], ["O", 0.2934, 0.1891, 0.9609], ["Ga", 0.8258, 0.1022, 0.7667], ["O", 0.6549, 0.4811, 0.6841], ["O", 0.4757, 0.1434, 0.6776], ["Ga", 0.6528, 0.1549, 0.9483], ["Dy", 0.882, 0.4376, 0.749], ["Ga", 0.3467, 0.4152, 0.6501], ["Dy", 0.0128, 0.8451, 0.6505], ["Ga", 0.1894, 0.6118, 0.7139], ["O", 0.1564, 0.7758, 0.854], ["Dy", 0.9864, 0.3283, 0.6582], ["O", 0.3356, 0.6693, 0.6271], ["O", 0.6388, 0.3008, 0.7477], ["O", 0.7992, 0.6783, 0.8146], ["Ga", 0.6843, 0.0345, 0.8904], ["Ga", 0.2588, 0.1004, 0.7642], ["O", 0.074, 0.4463, 0.8911], ["Dy", 0.7468, 0.0703, 0.8293], ["O", 0.6064, 0.5953, 0.8926], ["O", 0.8534, 0.6624, 0.9605], ["O", 0.6346, 0.6852, 0.7187], ["O", 0.1411, 0.2389, 0.8643], ["Dy", 0.4978, 0.2973, 0.7133], ["O", 0.2108, 0.4433, 0.804], ["O", 0.095, 0.4749, 0.7408], ["O", 0.1779, 0.3449, 0.6319], ["Dy", 0.5456, 0.704, 0.9301], ["O", 0.6835, 0.852, 0.6301], ["O", 0.3879, 0.7358, 0.906], ["Ga", 0.837, 0.0143, 0.6428]]}, "definitions": "The barrier for holes is the channel's valence edge less the insulator's, and that for electrons is the insulator's conduction edge less the channel's. By our own rule, the glass's valence edge passes over one filled level for every 20 anions, which in oxides usually puts it 0.2 to 0.7 eV under the highest, and with nitrogen can put it further. Its conduction edge passes over up to as many empty levels that are spread over fewer than ten atoms.", "run_times": ["r²SCAN and HSE06 on the channel's crystal in our DFT code (4 atoms): 11 s on 16 vCPUs (Intel Xeon).", "melt, quench and vibrations of the glass with PET-MAD, 6 runs (110 atoms): 1,610 to 2,680 s each on 4 vCPUs (AMD EPYC).", "r²SCAN relaxation of the glass in our DFT code, 6 runs (110 atoms): 219 to 532 s each on 16 vCPUs (Intel Xeon).", "levels of the glass in our DFT code, once with HSE06 and twice with dielectric-dependent PBE0, 6 runs (110 atoms): 431 to 652 s each on 16 vCPUs (Intel Xeon).", "melt and quench of the insulator on the channel with PET-MAD, 10 runs (292 atoms): 1,109 to 2,661 s each on 16 vCPUs (AMD EPYC).", "r²SCAN relaxation of the stack in our DFT code, 10 runs (382 atoms): 568 to 972 s each on 16 vCPUs (Intel Xeon)."]}